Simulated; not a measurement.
{"material": "LaSc₀.₅In₀.₅O₃/LaScO₃ on SrSn₀.₇₅Ti₀.₂₅O₃(001)", "family": "junctions of perovskite oxides", "design": {"substrate": "SrSn0.75Ti0.25O3", "face": "001", "first": "LaSc0.5In0.5O3", "second": "LaScO3"}, "junction": "LaSc₀.₅In₀.₅O₃/LaScO₃ on SrSn₀.₇₅Ti₀.₂₅O₃(001)", "structure": "perovskite", "substrate": "SrSn₀.₇₅Ti₀.₂₅O₃", "face": "(001)", "method": {"program": "dft", "version": "0.2.0 for most permittivities and relaxations of superlattices", "settings": "PAW at 520 eV. Each layer is relaxed in r²SCAN as a strained bulk crystal. Its band edges are those of a dielectric-dependent hybrid, which is PBE0 with its share of exact exchange set once to the inverse of the layer's electronic permittivity in r²SCAN. r²SCAN adds the shifts from a finer k-mesh and from spin–orbit coupling. The potentials at the atoms of an r²SCAN superlattice line up the two layers, whose middles are held while the interfaces relax, and the barriers are the mean of its two interfaces'."}, "check_against_measurements": {"summary": "The barrier for holes was compared with five measured junctions (Schafranek et al., 2011; Treske et al., 2015; Baniecki et al., 2017; Kim et al., 2019; Hoffmann et al., 2026), which are too few for a verdict. Two of the five are photoemission values that their authors think 0.3 and 0.4 eV too small, and two more junctions were left out since laboratories disagree. Its mean error was 0.58 eV in a value, more than the measured values' mean size of 0.34 eV, and 0.43 eV in a change between two junctions, which beats predicting no change (0.73 eV) only through one of the five. Two barriers calculated as 1.1 eV were measured as 0.16 and 0.30 eV, and one calculated as −0.54 eV as 0.15 eV. HSE06, which hadn't been chosen beforehand, did better on the same five, with 0.37 eV in a value and 0.16 eV in a change. The barrier for electrons did worse than predicting no change, with a mean error of 1.2 eV on six junctions, whose values were derived from valence offsets and gaps, or from tunnelling fits that their authors call underestimates (Kim et al., 2017 and 2019; Cho et al., 2021). Alloys and the gaps are unchecked.", "properties": {"barrier for holes": {"bar": "missed, with too few cases, an error in a change of 0.43 eV, against a bar of 0.35 and 0.73 for predicting no change, and an error in a value of 0.58 eV, against a bar of 0.17", "least_change_taken_as_resolved": "0.75 eV"}}, "failed": {"barrier for electrons": "an error in a change of 0.83 eV, against a bar of 0.13 and 0.27 for predicting no change"}}, "warnings": "An alloy is one small ordered cell, the interfaces are undoped, and the atoms don't vibrate. Whether a layer could be grown, or would relax its strain, separate or take another structure, is untested. Each bulk layer keeps a centre of inversion, so a ferroelectric is calculated unpolarised. The superlattice's free planes can polarise. In five junctions with a titanate, barring their moves in the plane changed the r²SCAN line-up by up to 0.05 eV. Relaxed in the DFT code's r²SCAN, eleven alloys' lattice constants lay from 0.1% below to 0.8% above the interpolated ones, so an alloy's strains can be out by that much. Two B cations in equal amounts are in rock-salt order, whose gap may be far from a random alloy's. The layers share an AO plane at one interface and a BO₂ plane at the other, and the barriers are the mean of the two. Those planes leave no charge even where the cations' valences differ, so any electron gas is left out.", "definitions": "The barrier for electrons is the second layer's conduction edge less the first's, and that for holes is the first's valence edge less the second's. Of the four methods, the last is the result, and the only one that the check against measurements speaks of. The substrate only sets the lattice in the plane. Strain is positive under tension, against a lattice that in an alloy is interpolated linearly between calculated ones.", "barriers_from_the_first_layer_into_the_second_eV": {"r²SCAN": {"electrons": -0.506, "holes": 0.133}, "HSE06": {"electrons": -0.375, "holes": 0.131}, "dielectric-dependent hybrid": {"electrons": -0.412, "holes": 0.089}, "that hybrid with spin–orbit coupling": {"electrons": -0.409, "holes": 0.085}}, "calculated_alignment": "between straddling and staggered, as one barrier is under 0.1 eV", "layers": [{"material": "LaSc₀.₅In₀.₅O₃", "is_an_ordered_model_of_an_alloy": true, "strains_along_the_cell_vectors_in_the_plane_percent": [-1.95, -1.95], "principal_strains_in_the_plane_percent": [-1.95, -1.95], "strain_along_the_growth_percent": 1.86, "mean_bonds_A": {"In–O": 2.153, "Sc–O": 2.088}, "mean_B_O_B_angles_degrees": {"in the plane": 146.2, "across the plane": 147.6}, "electronic_permittivity_r2scan": 4.51, "share_of_exact_exchange": 0.222, "orbitals_of_the_edges_r2scan": {"valence": {"O 2p": 0.941, "In 4d": 0.018, "La 5p": 0.024, "La 5d": 0.011}, "conduction": {"O 2s": 0.026, "O 2p": 0.041, "In 5p": 0.042, "Sc 3d": 0.335, "La 5d": 0.245, "La 4f": 0.306}}, "gap_eV": {"r²SCAN": 4.838, "HSE06": 6.047, "dielectric-dependent hybrid": 6.512, "that hybrid with spin–orbit coupling": 6.511}, "structure_before_relaxing_A": {"symbols": ["O", "O", "O", "O", "O", "O", "O", "O", "O", "O", "O", "O", "In", "Sc", "Sc", "In", "La", "La", "La", "La"], "cell": [[5.673, 0.0, 0.0], [0.0, 5.673, 0.0], [0.0, 0.0, 8.2794]], "positions": [[1.276425, 1.560075, -0.207001], [4.112925, 1.276425, 0.207001], [1.560075, 4.396575, -0.207001], [4.396575, 4.112925, 0.207001], [0.283628, 0.0, 2.06985], [2.552872, 2.8365, 2.06985], [1.276425, 1.560075, 4.346701], [4.112925, 1.276425, 3.932699], [1.560075, 4.396575, 4.346701], [4.396575, 4.112925, 3.932699], [-0.283628, 0.0, 6.20955], [3.120128, 2.8365, 6.20955], [0.0, 0.0, 0.0], [2.8365, 2.8365, 0.0], [0.0, 0.0, 4.1397], [2.8365, 2.8365, 4.1397], [2.8365, 0.0, 2.06985], [0.0, 2.8365, 2.06985], [2.8365, 0.0, 6.20955], [0.0, 2.8365, 6.20955]]}, "structure_after_relaxing_A": {"symbols": ["O", "O", "O", "O", "O", "O", "O", "O", "O", "O", "O", "O", "In", "Sc", "Sc", "In", "La", "La", "La", "La"], "cell": [[5.673, 0.0, 0.0], [0.0, 5.673, 0.0], [-0.017902, 0.0, 8.334285]], "positions": [[1.148587, 1.712119, 7.8759], [3.958095, 1.163645, 0.479731], [1.697003, 4.509355, 7.854554], [4.506511, 3.960881, 0.458385], [0.57206, 0.182427, 2.126806], [2.255489, 3.018927, 2.040337], [1.112644, 1.672855, 4.646873], [3.994038, 1.124381, 3.708757], [1.66106, 4.548619, 4.625527], [4.542454, 4.000145, 3.687412], [5.083038, -0.182427, 6.207479], [3.399609, 2.654073, 6.293948], [0.0, -0.0, 0.0], [2.8365, 2.8365, -0.0], [-0.008951, -0.0, 4.167142], [2.827549, 2.8365, 4.167142], [2.901432, -0.23933, 2.089367], [-0.073883, 2.59717, 2.077775], [2.753666, 0.23933, 6.244918], [0.055981, 3.07583, 6.256509]]}}, {"material": "LaScO₃", "is_an_ordered_model_of_an_alloy": false, "strains_along_the_cell_vectors_in_the_plane_percent": [-1.05, -1.05], "principal_strains_in_the_plane_percent": [-1.05, -1.05], "strain_along_the_growth_percent": 0.77, "mean_bonds_A": {"Sc–O": 2.095}, "mean_B_O_B_angles_degrees": {"in the plane": 148.9, "across the plane": 148.9}, "electronic_permittivity_r2scan": 4.64, "share_of_exact_exchange": 0.215, "orbitals_of_the_edges_r2scan": {"valence": {"O 2p": 0.959, "La 5p": 0.011, "La 5d": 0.019, "La 4f": 0.006}, "conduction": {"O 2p": 0.024, "Sc 3d": 0.631, "La 5d": 0.104, "La 4f": 0.24}}, "gap_eV": {"r²SCAN": 4.466, "HSE06": 5.803, "dielectric-dependent hybrid": 6.189, "that hybrid with spin–orbit coupling": 6.188}, "structure_before_relaxing_A": {"symbols": ["O", "O", "O", "O", "O", "O", "O", "O", "O", "O", "O", "O", "Sc", "Sc", "Sc", "Sc", "La", "La", "La", "La"], "cell": [[5.673, 0.0, 0.0], [0.0, 5.673, 0.0], [0.0, 0.0, 8.158338]], "positions": [[1.276425, 1.560075, -0.203976], [4.112925, 1.276425, 0.203976], [1.560075, 4.396575, -0.203976], [4.396575, 4.112925, 0.203976], [0.283626, 0.0, 2.039584], [2.552874, 2.8365, 2.039584], [1.276425, 1.560075, 4.283144], [4.112925, 1.276425, 3.875193], [1.560075, 4.396575, 4.283144], [4.396575, 4.112925, 3.875193], [-0.283626, 0.0, 6.118753], [3.120126, 2.8365, 6.118753], [0.0, 0.0, 0.0], [2.8365, 2.8365, 0.0], [0.0, 0.0, 4.079169], [2.8365, 2.8365, 4.079169], [2.8365, 0.0, 2.039584], [0.0, 2.8365, 2.039584], [2.8365, 0.0, 6.118753], [0.0, 2.8365, 6.118753]]}, "structure_after_relaxing_A": {"symbols": ["O", "O", "O", "O", "O", "O", "O", "O", "O", "O", "O", "O", "Sc", "Sc", "Sc", "Sc", "La", "La", "La", "La"], "cell": [[5.673, 0.0, 0.0], [0.0, 5.673, 0.0], [0.0, 0.0, 8.169525]], "positions": [[1.164438, 1.676784, 7.744477], [4.000938, 1.159716, 0.425048], [1.672062, 4.513284, 7.744477], [4.508562, 3.996216, 0.425048], [0.544569, 0.159634, 2.042381], [2.291931, 2.996134, 2.042381], [1.164438, 1.676784, 4.50981], [4.000938, 1.159716, 3.659715], [1.672062, 4.513284, 4.50981], [4.508562, 3.996216, 3.659715], [5.128431, -0.159634, 6.127144], [3.381069, 2.676866, 6.127144], [0.0, 0.0, -0.0], [2.8365, 2.8365, -0.0], [0.0, 0.0, 4.084762], [2.8365, 2.8365, 4.084762], [2.894554, -0.220782, 2.042381], [-0.058054, 2.615718, 2.042381], [2.778446, 0.220782, 6.127144], [0.058054, 3.057282, 6.127144]]}}], "superlattice": {"thicknesses_A": {"LaSc₀.₅In₀.₅O₃": 22.9, "LaScO₃": 26.6}, "atoms_held": [1, 3, 6, 8, 11, 14, 17, 20, 23, 26, 29, 31, 34, 36, 39, 42, 45, 48, 51, 53, 56, 59, 63, 66, 70, 73, 76, 79, 82, 85, 89, 92, 95, 98, 102, 105, 108, 111, 115, 118], "structure_before_relaxing_A": {"symbols": ["O", "O", "O", "O", "O", "O", "O", "O", "O", "O", "O", "O", "O", "O", "O", "O", "O", "O", "O", "O", "O", "O", "O", "O", "O", "O", "O", "O", "O", "O", "O", "O", "O", "In", "In", "In", "Sc", "Sc", "Sc", "Sc", "Sc", "In", "In", "In", "La", "La", "La", "La", "La", "La", "La", "La", "La", "La", "La", "O", "O", "O", "O", "O", "O", "O", "O", "O", "O", "O", "O", "O", "O", "O", "O", "O", "O", "O", "O", "O", "O", "O", "O", "O", "O", "O", "O", "O", "O", "O", "O", "O", "O", "O", "O", "O", "O", "O", "Sc", "Sc", "Sc", "Sc", "Sc", "Sc", "Sc", "Sc", "Sc", "Sc", "Sc", "Sc", "Sc", "La", "La", "La", "La", "La", "La", "La", "La", "La", "La", "La", "La", "La"], "cell": [[5.673, 0.0, 0.0], [0.0, 5.673, 0.0], [-0.04923, 0.0, 49.47024]], "positions": [[1.117258, 1.712119, 49.011855], [1.148587, 1.712119, 7.8759], [1.130685, 1.712119, 16.210185], [3.940193, 1.163645, 8.814016], [3.922291, 1.163645, 17.148301], [1.665674, 4.509355, 48.990509], [1.697003, 4.509355, 7.854554], [1.679101, 4.509355, 16.188839], [4.488609, 3.960881, 8.79267], [4.470707, 3.960881, 17.126955], [0.57206, 0.182427, 2.126806], [0.554158, 0.182427, 10.461091], [0.536256, 0.182427, 18.795376], [2.255489, 3.018927, 2.040337], [2.237587, 3.018927, 10.374622], [2.219685, 3.018927, 18.708907], [1.112644, 1.672855, 4.646873], [1.094742, 1.672855, 12.981158], [1.07684, 1.672855, 21.315443], [3.994038, 1.124381, 3.708757], [3.976136, 1.124381, 12.043042], [3.958234, 1.124381, 20.377327], [1.66106, 4.548619, 4.625527], [1.643158, 4.548619, 12.959812], [1.625256, 4.548619, 21.294097], [4.542454, 4.000145, 3.687412], [4.524552, 4.000145, 12.021697], [4.50665, 4.000145, 20.355982], [5.083038, 5.490573, 6.207479], [5.065136, 5.490573, 14.541764], [3.399609, 2.654073, 6.293948], [3.381707, 2.654073, 14.628233], [3.363805, 2.654073, 22.962518], [-0.0, -0.0, 0.0], [5.655098, -0.0, 8.334285], [5.637196, -0.0, 16.66857], [2.818598, 2.8365, 8.334285], [2.800696, 2.8365, 16.66857], [5.664049, -0.0, 4.167142], [5.646147, -0.0, 12.501427], [5.628245, -0.0, 20.835712], [2.827549, 2.8365, 4.167142], [2.809647, 2.8365, 12.501427], [2.791745, 2.8365, 20.835712], [2.901432, 5.43367, 2.089367], [2.88353, 5.43367, 10.423652], [2.865628, 5.43367, 18.757937], [5.599117, 2.59717, 2.077775], [5.581215, 2.59717, 10.41206], [5.563313, 2.59717, 18.746345], [2.753666, 0.23933, 6.244918], [2.735764, 0.23933, 14.579203], [0.055981, 3.07583, 6.256509], [0.038079, 3.07583, 14.590794], [0.020177, 3.07583, 22.925079], [1.115208, 1.676784, 24.536617], [1.115208, 1.676784, 32.706142], [1.115208, 1.676784, 40.875667], [3.951708, 1.159716, 25.386713], [3.951708, 1.159716, 33.556238], [3.951707, 1.159716, 41.725763], [4.000938, 1.159716, 0.425048], [1.622832, 4.513284, 24.536617], [1.622832, 4.513284, 32.706142], [1.622832, 4.513284, 40.875667], [4.459332, 3.996216, 25.386713], [4.459332, 3.996216, 33.556238], [4.459332, 3.996216, 41.725763], [4.508562, 3.996216, 0.425048], [0.495338, 0.159634, 27.004046], [0.495338, 0.159634, 35.173571], [0.495338, 0.159634, 43.343096], [2.2427, 2.996134, 27.004046], [2.2427, 2.996134, 35.173571], [2.2427, 2.996134, 43.343096], [1.115208, 1.676784, 29.471475], [1.115208, 1.676784, 37.641], [1.115208, 1.676784, 45.810525], [3.951708, 1.159716, 28.62138], [3.951707, 1.159716, 36.790905], [3.951707, 1.159716, 44.96043], [1.622832, 4.513284, 29.471475], [1.622832, 4.513284, 37.641], [1.622832, 4.513284, 45.810525], [4.459332, 3.996216, 28.62138], [4.459332, 3.996216, 36.790905], [4.459332, 3.996216, 44.96043], [5.079201, 5.513366, 22.919284], [5.0792, 5.513366, 31.088809], [5.079201, 5.513366, 39.258334], [5.079201, 5.513366, 47.427859], [3.331838, 2.676866, 31.088809], [3.331839, 2.676866, 39.258334], [3.331838, 2.676866, 47.427859], [5.62377, -0.0, 24.961665], [5.62377, -0.0, 33.13119], [5.62377, -0.0, 41.300715], [2.78727, 2.8365, 24.961665], [2.78727, 2.8365, 33.13119], [2.78727, 2.8365, 41.300715], [2.8365, 2.8365, 0.0], [5.62377, -0.0, 29.046427], [5.62377, -0.0, 37.215952], [5.62377, -0.0, 45.385477], [2.78727, 2.8365, 29.046427], [2.78727, 2.8365, 37.215952], [2.78727, 2.8365, 45.385477], [2.845323, 5.452218, 27.004046], [2.845323, 5.452218, 35.173571], [2.845324, 5.452218, 43.343096], [5.565716, 2.615718, 27.004046], [5.565716, 2.615718, 35.173571], [5.565716, 2.615718, 43.343096], [2.729216, 0.220782, 22.919284], [2.729216, 0.220782, 31.088809], [2.729216, 0.220782, 39.258334], [2.729216, 0.220782, 47.427859], [0.008823, 3.057282, 31.088809], [0.008823, 3.057282, 39.258334], [0.008823, 3.057282, 47.427859]]}, "structure_after_relaxing_A": {"symbols": ["O", "O", "O", "O", "O", "O", "O", "O", "O", "O", "O", "O", "O", "O", "O", "O", "O", "O", "O", "O", "O", "O", "O", "O", "O", "O", "O", "O", "O", "O", "O", "O", "O", "In", "In", "In", "Sc", "Sc", "Sc", "Sc", "Sc", "In", "In", "In", "La", "La", "La", "La", "La", "La", "La", "La", "La", "La", "La", "O", "O", "O", "O", "O", "O", "O", "O", "O", "O", "O", "O", "O", "O", "O", "O", "O", "O", "O", "O", "O", "O", "O", "O", "O", "O", "O", "O", "O", "O", "O", "O", "O", "O", "O", "O", "O", "O", "O", "Sc", "Sc", "Sc", "Sc", "Sc", "Sc", "Sc", "Sc", "Sc", "Sc", "Sc", "Sc", "Sc", "La", "La", "La", "La", "La", "La", "La", "La", "La", "La", "La", "La", "La"], "cell": [[5.673, 0.0, 0.0], [0.0, 5.673, 0.0], [-0.04923, 0.0, 49.47024]], "positions": [[1.115578, 1.716124, 49.032847], [1.148587, 1.712119, 7.8759], [1.131365, 1.711411, 16.209704], [3.940193, 1.163645, 8.814016], [3.922994, 1.164352, 17.149819], [1.672778, 4.514614, 49.021721], [1.697003, 4.509355, 7.854554], [1.67884, 4.508924, 16.187973], [4.488609, 3.960881, 8.79267], [4.470445, 3.961296, 17.128203], [0.573117, 0.181793, 2.142749], [0.554158, 0.182427, 10.461091], [0.537088, 0.182256, 18.796595], [2.25547, 3.018545, 2.054115], [2.237587, 3.018927, 10.374622], [2.219055, 3.019314, 18.706629], [1.113438, 1.670621, 4.655534], [1.094742, 1.672855, 12.981158], [1.075682, 1.673234, 21.30961], [3.993947, 1.123185, 3.719272], [3.976136, 1.124381, 12.043042], [3.959382, 1.122678, 20.380541], [1.659632, 4.546767, 4.632409], [1.643158, 4.548619, 12.959812], [1.625644, 4.549441, 21.296091], [4.542164, 3.999955, 3.697099], [4.524552, 4.000145, 12.021697], [4.507378, 4.001112, 20.359622], [5.081869, 5.490793, 6.213303], [5.065136, 5.490573, 14.541764], [3.399925, 2.654902, 6.298157], [3.381707, 2.654073, 14.628233], [3.355107, 2.667333, 22.940522], [0.003769, -0.002202, 0.02885], [5.655098, 0.0, 8.334285], [5.637592, -5.7e-05, 16.669106], [2.818598, 2.8365, 8.334285], [2.80083, 2.836952, 16.667551], [5.663507, -0.000418, 4.177967], [5.646147, 0.0, 12.501427], [5.630355, -0.001507, 20.840347], [2.827258, 2.835436, 4.17587], [2.809647, 2.8365, 12.501427], [2.788114, 2.835639, 20.826863], [2.901298, 5.43079, 2.101193], [2.88353, 5.43367, 10.423652], [2.866097, 5.435153, 18.758807], [5.600245, 2.59674, 2.089884], [5.581215, 2.59717, 10.41206], [5.56227, 2.596318, 18.748133], [2.753452, 0.239422, 6.249012], [2.735764, 0.23933, 14.579203], [0.055634, 3.075674, 6.260681], [0.038079, 3.07583, 14.590794], [0.018217, 3.065675, 22.92326], [1.115762, 1.678183, 24.53828], [1.115208, 1.676784, 32.706142], [1.116764, 1.676221, 40.872354], [3.952355, 1.159627, 25.38918], [3.951708, 1.159716, 33.556238], [3.953325, 1.160434, 41.719256], [3.958211, 1.16478, 0.49229], [1.623943, 4.515574, 24.531915], [1.622832, 4.513284, 32.706142], [1.622649, 4.512228, 40.873519], [4.461508, 3.998557, 25.390558], [4.459332, 3.996216, 33.556238], [4.459296, 3.99733, 41.72012], [4.508552, 3.956947, 0.470437], [0.494639, 0.160595, 27.001339], [0.495338, 0.159634, 35.173571], [0.497266, 0.16064, 43.333468], [2.243677, 2.998285, 27.005271], [2.2427, 2.996134, 35.173571], [2.244863, 2.996165, 43.33747], [1.115332, 1.677945, 29.470429], [1.115208, 1.676784, 37.641], [1.118366, 1.67787, 45.800944], [3.952123, 1.160897, 28.621945], [3.951707, 1.159716, 36.790905], [3.954204, 1.162526, 44.94428], [1.623513, 4.514777, 29.471244], [1.622832, 4.513284, 37.641], [1.625422, 4.513522, 45.794817], [4.460113, 3.996923, 28.62284], [4.459332, 3.996216, 36.790905], [4.46122, 3.996139, 44.946668], [5.071928, 5.503722, 22.900822], [5.079803, 5.513917, 31.088598], [5.079201, 5.513366, 39.258334], [5.061284, 5.503206, 47.390051], [3.33175, 2.67721, 31.089245], [3.331839, 2.676866, 39.258334], [3.342499, 2.667475, 47.428975], [5.620798, 0.002047, 24.955277], [5.62377, 0.0, 33.13119], [5.624234, 0.000429, 41.295555], [2.790085, 2.839869, 24.965037], [2.78727, 2.8365, 33.13119], [2.788157, 2.836281, 41.29737], [2.835075, 2.833485, 0.01346], [5.624196, 0.000608, 29.045369], [5.62377, 0.0, 37.215952], [5.625006, 0.002031, 45.368388], [2.787868, 2.837725, 29.046825], [2.78727, 2.8365, 37.215952], [2.792639, 2.837431, 45.379058], [2.845098, 5.454526, 27.004863], [2.845323, 5.452218, 35.173571], [2.846427, 5.451074, 43.333927], [5.566621, 2.616026, 27.005086], [5.565716, 2.615718, 35.173571], [5.568646, 2.61655, 43.333526], [2.726682, 0.232496, 22.917601], [2.729587, 0.221115, 31.088891], [2.729216, 0.220782, 39.258334], [2.724842, 0.228068, 47.407315], [0.00894, 3.057706, 31.08854], [0.008823, 3.057282, 39.258334], [0.013291, 3.067647, 47.412185]]}}, "run_times": ["r²SCAN relaxation of a strained layer in the DFT code, 4 runs (20 atoms): 47 to 115 s each on 16 vCPUs (Intel Xeon).", "r²SCAN bands and permittivity of a strained layer in the DFT code, 2 runs (20 atoms): 119 to 138 s each on 16 vCPUs (Intel Xeon).", "r²SCAN, HSE06, dielectric-dependent hybrid and spin–orbit levels of a strained layer in the DFT code, 2 runs (20 atoms): 151 to 216 s each on 16 vCPUs (AMD EPYC, Intel Xeon).", "r²SCAN relaxation of the superlattice (120 atoms): 353 s on 16 vCPUs (Intel Xeon)."]}